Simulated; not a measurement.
{"formula": "Ba2Zn", "space_group": "I4/mmm", "property": "orbital make-up of the electronic states", "method": {"name": "r²SCAN+rVV10, with Löwdin's projections of the states", "program": "our DFT code", "known_error": "In our tests on 61 crystals, our DFT code and VASP agreed within 0.05 eV on a centre and 1 point on a share nine times in ten, but another choice of orbitals often changes a share by 10 to 60% of itself, and typically moves a centre by 0.1 eV, or by 0.3 for an early metal's d and 0.7 for a metal's p."}, "notes": ["Our DFT code projects the states on free atoms' orbitals, made orthogonal by Löwdin's method, and our own script averages over energy, so counts and shares are approximate.", "A shell's centre is the mean energy of the middle 80% of its filled states, over all its element's atoms, and its marks are the means around their 10% and 90% points. Its count includes its share of the bonds, so a formally empty shell has one too.", "In our tests against measurement (in arXiv:1505.05245 and arXiv:2007.11150), r²SCAN put the d states of Zn and Cd 1.6 to 3.2 eV too high.", "Energies are from the Fermi level, and states are counted down to −17 eV. A shell may have gaps between its marks, so its centre is a mean and needn't be a level. Weight in a distant band can pull a mark far out, and the centre too.", "Densities of states are of both spins, and are converged to about 5%, except beside narrow peaks and in dips. Those at the Fermi level are averaged over about 0.1 eV, so beside a steep edge they take in its tail.", "The rest of the states lies in shells that aren't named, such as most elements' outer s, or in no orbital, as between the atoms. Most metals' empty p shells aren't projected on, so their neighbours' counts and shares take in part of that weight.", "The empty d shell of Ba is projected on for the shares, and not for the counts.", "The d shell of Ba is wide enough to take in part of the neighbours' states, so its weight at the Fermi level can be too high.", "These states are calculated without spin–orbit coupling, which would split Ba 5p."], "structure": {"cell": {"a": 4.111, "c": 15.045}, "sites": [["Ba", "4e", 0, 0, 0.3744], ["Zn", "2a", 0, 0, 0]], "relaxed_in": "r²SCAN+rVV10", "starting_structure": "a calculated one from the Materials Project"}, "values": {"filled_shells": {"Ba 5p": {"electrons_per_atom": 6.0, "centre_eV": -14.31, "lower_mark_eV": -14.6, "upper_mark_eV": -14.0}, "Zn 3d": {"electrons_per_atom": 10.0, "centre_eV": -7.14, "lower_mark_eV": -7.2, "upper_mark_eV": -7.1}}, "states_at_the_fermi_level_per_eV_per_atom": 1.07, "mean_states_per_eV_per_atom_in_ranges_from_the_fermi_level": {"−1.5 to 0 eV": 0.85, "−0.3 to 0 eV": 1.08, "0 to 0.3 eV": 0.8, "0 to 1.5 eV": 1.08}, "shares_at_the_fermi_level_percent": {"Ba 5d": 70, "the rest": 30}, "states_at_the_fermi_level_per_eV_per_atom_of_its_element": {"Ba 5d": 1.12, "Zn 3d": 0.009}}, "ground_state": {"method": "r²SCAN+rVV10", "program": "our DFT code", "energy_above_hull_meV_per_atom": 0, "magnetic_order": "none"}, "notes_on_the_results": {"notes": ["Within 1.5 eV of the Fermi level the density of states, per eV and atom and averaged over about 0.1 eV, is highest (1.71) at the upper end of that range. Within 1.5 eV of the Fermi level it is lowest (0.16) at the lower end of that range."]}, "run_times": {"this_property": ["Our DFT code, r²SCAN+rVV10 single point with density of states, 2 runs (3 atoms, 9×9×9 k-mesh, 17×17×17 k-mesh for the density of states): 11 s each on 16 vCPUs.", "Of these, the runs added for the analysis of the shells used 2.9 vCPU-minutes.", "Of these, the runs added for the analysis of the Fermi level used 2.9 vCPU-minutes."]}}